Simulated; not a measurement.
{"formula": "SrNb2O6", "space_group": "Pbam", "property": "electric field gradients and quadrupole couplings", "method": {"name": "r²SCAN", "program": "dft", "known_error": "In our tests on 74 crystals, 83 quadrupole couplings of various elements lay typically 10% from the measured ones, and within 25% four times in five, though small ones can be far off."}, "notes": ["The gradients are for atoms at rest. Vzz is the tensor's principal value of largest size. A coupling is the size of eQVzz/h, for the isotope's tabulated quadrupole moment Q (Stone, IAEA, INDC(NDS)-0833, 2021). A site's number counts its element's sites in the structure's order.", "The remaining notes are on the crystal's structure and ground state.", "In a wide-gap oxide of Ti, V, Nb, Ta, Mo or W, the gap in r²SCAN is typically 0 to 15% below the measured edge of absorption, by our tests."], "caution": "Some of these results are doubtful; see the notes after them.", "structure": {"cell": {"a": 5.862, "b": 10.669, "c": 3.847}, "sites": [["Sr", "2a", 0, 0, 0], ["Nb", "4h", 0.0452, 0.3519, 0.5], ["O", "4g", 0.1023, 0.3606, 0], ["O", "4h", 0.1031, 0.8024, 0.5], ["O", "4h", 0.2102, 0.54, 0.5]], "relaxed_in": "r²SCAN", "starting_structure": "a guess, made by putting other elements into another crystal's structure, and relaxing or resizing it with learned potentials"}, "values": {"sites": {"Sr": {"Vzz_1e21_V_per_m2": 8.08, "asymmetry": 0.02, "isotope": "87Sr", "quadrupole_coupling_size_MHz": 59.6, "highest_NQR_line_MHz": 9.93}, "Nb": {"Vzz_1e21_V_per_m2": -6.64, "asymmetry": 0.28, "Vzz_axis": "along c (towards a neighbouring O)", "isotope": "93Nb", "quadrupole_coupling_size_MHz": 51.4, "highest_NQR_line_MHz": 8.5}, "O1": {"Vzz_1e21_V_per_m2": 2.67, "asymmetry": 0.4, "isotope": "17O", "quadrupole_coupling_size_MHz": 1.65, "highest_NQR_line_MHz": 0.481}, "O2": {"Vzz_1e21_V_per_m2": -1.68, "asymmetry": 0.93, "isotope": "17O", "quadrupole_coupling_size_MHz": 1.04, "highest_NQR_line_MHz": 0.279}, "O3": {"Vzz_1e21_V_per_m2": -0.69, "asymmetry": 0.96, "isotope": "17O", "quadrupole_coupling_size_MHz": 0.427, "highest_NQR_line_MHz": 0.114}}}, "ground_state": {"method": "r²SCAN", "program": "dft", "energy_above_hull_meV_per_atom": 22, "magnetic_order": "none"}, "notes_on_the_results": {"notes": ["By Löwdin's projections, Nb's d orbitals hold 3.04 electrons, and dxy + dx²−y² − (dxz + dyz)/2 − dz² is −0.01, with z along the axis of Vzz. These counts move charge from anions to cations, so they compare only between sites with like neighbours, and to about 0.03 electron. A positive imbalance makes Vzz more positive, but uneven p orbitals, which aren't counted, often outweigh it.", "Where the asymmetry is near 1, Vzz's sign and axis say little.", "The remaining notes are on the crystal's structure and ground state.", "The crystal lies 22 meV per atom above another structure of this formula, a measured one (COD 1530911) in space group P2_1/c."]}, "run_times": {"this_property": ["r²SCAN single point with electric field gradients (18 atoms, 160 k-points): 20 s on 4 vCPUs (AMD EPYC).", "r²SCAN single point (18 atoms, 160 k-points): 33 s on 4 vCPUs (AMD EPYC).", "Together these used 3.5 vCPU-minutes."]}}